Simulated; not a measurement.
{"formula": "CuGeO3", "space_group": "R-3", "property": "refractive index and optical absorption", "method": {"name": "r²SCAN by independent particles, moved to HSE06's gap, without excitons, local fields, phonons or spin–orbit coupling", "program": "dft", "known_error": "We have no test on magnets, and in our tests on 54 other crystals with direct gaps over 1.2 eV, it missed the refractive index measured below the gap by 3% on average."}, "notes": ["The onsets share the error of HSE06's gap. In our tests on nine magnetic oxides of copper, HSE06's gap was always wider than the measured one, by 1.4 eV on average.", "The remaining notes are on the crystal's structure and ground state.", "r²SCAN can choose the wrong magnetic order, or give one to a crystal that really has none."], "caution": "Some of these results are doubtful; see the notes after them.", "values": {"refractive_index_at_long_wavelengths": 1.64, "electronic_permittivity": 2.69, "refractive_index_at_589_nm": 1.67, "refractive_index_at_589_nm_by_polarisation": {"across c": 1.65, "along c": 1.72}, "birefringence_at_long_wavelengths": 0.062, "birefringence_at_589_nm": 0.072, "abbe_number": 26, "onset_of_direct_absorption_at_1_per_μm_eV": 4.31, "onset_above_band_gap_eV": 0.0, "onset_of_direct_absorption_at_10_per_μm_eV": 4.36, "direct_absorption_at_589_nm_per_μm": 0, "efficiency_of_an_ideal_solar_cell_0.5_μm_thick_by_direct_absorption_percent": 0.0}, "measured": ["Measured on CuGeO3 (Pmma): electronic permittivity 3 (along y, axis labelled y in source).", "Measured on CuGeO3 (Pmma): electronic permittivity 3.5 (along x)."], "structure": {"cell": {"a": 14.899, "c": 7.979}, "sites": [["Cu", "18f", 0.0097, 0.4101, 0.4478], ["Ge", "18f", 0.0411, 0.8207, 0.5358], ["O", "18f", 0.0104, 0.7073, 0.4228], ["O", "18f", 0.0472, 0.5475, 0.3737], ["O", "18f", 0.0733, 0.1826, 0.4002]], "relaxed_in": "r²SCAN", "starting_structure": "a calculated one from the Materials Cloud three-dimensional crystals database, as copied in the data set Massive Atomic Diversity"}, "ground_state": {"method": "r²SCAN", "program": "dft", "energy_above_hull_meV_per_atom": 53, "magnetic_order": "antiferromagnetic"}, "notes_on_the_results": {"notes": ["Every transition is moved up by 2.53 eV, which makes the least direct gap 4.31 eV, as in HSE06. That is also its band gap.", "The transition across r²SCAN's least direct gap is weak: its Kane energy 2|p|²/m is 0.23 eV, as a mean over polarisations (0.34 across c and 0.00 along c). That is summed over the 2 transitions within about 0.03 eV of the lowest. The first transition at that point whose mean Kane energy is 1 eV or more lies 2.87 eV higher. But absorption is strong just above that gap, so the transition across the least direct gap doesn't describe the edge.", "The polarisations' onsets lie close together: their spread, from where one reaches 1 per μm to where all do, is 0.03 eV.", "Up to 11 eV, the mean ε₂, smoothed, has 5 peaks, of which the lowest in energy and the most prominent are 2.7 at 4.5 eV, 0.97 at 6.1 eV, 1.7 at 7.3 eV and 1.9 at 9.9 eV.", "The shift exceeds the gap that it corrects, so the strength of the absorption near the edge is uncertain. Where that absorption is strong, the index is uncertain too, even at long wavelengths. In a magnet one shift for all transitions is crude, and those within an ion's own shell, which colour many such crystals, are missing.", "The remaining notes are on the crystal's structure and ground state.", "Another structure of this formula, a measured one (COD 1539510) in space group Pmma, lies 17 meV per atom below the crystal.", "Without a U, the gap in r²SCAN of a compound with moments on an open d shell can be several times too narrow."]}, "run_times": {"this_property": ["HSE06 single point (60 atoms, 2×2×2 k-mesh, spin-polarised): 13 min on 32 vCPUs (AMD EPYC).", "r²SCAN single point with independent-particle optics, 2 runs (60 atoms, 54 k-points, spin-polarised): 2.2 min (1 k-point for the optics, 90 empty bands) and 1.9 h (204 empty bands) on 16 vCPUs (AMD EPYC).", "Together these used 37 vCPU-hours."]}}